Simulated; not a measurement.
{"material": "amorphous Hf₀.₈Sr₀.₂O₁.₃₁N₀.₃₃ on 4H-SiC", "family": "amorphous insulators on GaN and silicon carbide", "design": {"channel": "4H-SiC", "host": "Hf", "guest": "Sr", "share": 0.2, "nitrogen": 0.2}, "what": "one cell of amorphous Hf₀.₈Sr₀.₂O₁.₃₁N₀.₃₃", "formula": "Hf32Sr8N14O51", "method": "Quenched from the melt with the learned potential PET-MAD, which also gave the vibrations, and relaxed with its cell in r²SCAN (our DFT code). The gap with vibrations is from one snapshot, so its difference from the gap at rest is noisy. A gap is at Γ. It passes over one filled level for every 20 anions, and up to as many empty ones that are spread over fewer than ten atoms. The optical permittivity is from r²SCAN in VASP.", "check_against_measurements": {"summary": "Barriers for holes were compared with 18 photoemission values from three groups, mostly of simple oxides on GaN. A change of insulator within one group's values was 0.63 eV off, against 1.03 eV for predicting no change, but among the metal oxides alone it was hardly better than predicting no change. Barriers for electrons failed the same check (1.6 eV off, no better than no change), and oxynitrides, the interface's own dipole and the other properties are unchecked.", "properties": {"barrier for holes": {"bar": "missed, with an error in a change of 0.63 eV, where 0.5 was allowed and predicting no change gives 1.03", "least_change_taken_as_resolved": "0.65 eV"}}, "failed": {"barrier for electrons": "an error in a change of 1.63 eV, against a bar of 0.50 and 1.60 for predicting no change"}}, "known_limit": "Against 12 measured cases on GaN and SiC, ten of this method's conduction edges were within about 0.8 eV, as often high as low. MgO's was about 3 eV too low, and that of an oxide of Al and Ti 1.5 eV too high. So a change in the barrier for electrons between insulators was no better than predicting none.", "caveats": ["By our own rule, a cell is partly crystallised if its cations' strongest Bragg peak is over half a perfect crystal's. Glassy ones have 0.15 to 0.4 of it, and some lie between.", "The hybrid's gaps of these glasses can miss those of real films by about 2 eV either way. Silica's is 9.9 eV against a measured 8.9 (Afanas'ev and Stesmans, 2000), and MgO's barriers on GaN are 2.3 eV for holes and 0.1 for electrons, against a measured 1.2 and 2.8 (Supardan and colleagues, 2019)."], "quench_ps": 14.1, "partly_crystallised": false, "density_g_cm3": 8.102, "optical_permittivity_zz": 4.225, "gap_ev": {"r2scan": 3.7, "hse06": 4.548, "dielectric_dependent_pbe0": 5.179, "dielectric_dependent_pbe0_with_vibrations": 4.944}, "cations": {"Hf": {"anions_around": 5.938, "median_bond_angstrom": 2.11}, "Sr": {"anions_around": 6.75, "median_bond_angstrom": 2.586}}, "largest_force_left_ev_angstrom": 0.038, "structure_from_learned_potential": {"lattice_angstrom": [[11.499, 0.0, 0.0], [0.0, 11.499, 0.0], [0.0, 0.0, 11.499]], "sites_fractional": [["O", 0.1524, 0.4657, 0.1236], ["Hf", 0.4065, 0.2221, 0.4695], ["Hf", 0.0164, 0.3944, 0.0172], ["Sr", 0.7148, 0.9558, 0.7308], ["Hf", 0.0559, 0.9487, 0.6743], ["O", 0.768, 0.3069, 0.4603], ["N", 0.5635, 0.5751, 0.7685], ["Hf", 0.8717, 0.219, 0.7455], ["O", 0.6195, 0.4981, 0.2241], ["O", 0.2823, 0.5464, 0.8205], ["Hf", 0.1387, 0.2019, 0.6634], ["O", 0.8173, 0.7702, 0.418], ["O", 0.6547, 0.5778, 0.997], ["Hf", 0.6909, 0.6784, 0.8421], ["O", 0.8591, 0.8934, 0.1767], ["O", 0.4483, 0.9426, 0.3003], ["O", 0.9902, 0.2961, 0.6208], ["O", 0.8305, 0.5587, 0.2913], ["O", 0.355, 0.3925, 0.9895], ["Hf", 0.3206, 0.0484, 0.2307], ["N", 0.6132, 0.3241, 0.9527], ["O", 0.5705, 0.259, 0.581], ["Hf", 0.3231, 0.4204, 0.7094], ["O", 0.9087, 0.1203, 0.0753], ["O", 0.6712, 0.9698, 0.4579], ["N", 0.0191, 0.0999, 0.7696], ["O", 0.9409, 0.2792, 0.8955], ["Sr", 0.2428, 0.7091, 0.6818], ["O", 0.3081, 0.9379, 0.0953], ["O", 0.6869, 0.7198, 0.2257], ["O", 0.162, 0.8684, 0.5435], ["Hf", 0.2166, 0.9001, 0.9474], ["Hf", 0.5135, 0.4722, 0.9122], ["Hf", 0.859, 0.6987, 0.6136], ["N", 0.8517, 0.372, 0.089], ["O", 0.4624, 0.3563, 0.7754], ["O", 0.4285, 0.592, 0.0161], ["O", 0.5449, 0.1851, 0.3559], ["Hf", 0.5413, 0.6456, 0.1424], ["O", 0.3602, 0.8892, 0.8453], ["Hf", 0.2453, 0.5465, 0.9989], ["Sr", 0.5302, 0.2989, 0.1783], ["O", 0.8008, 0.1193, 0.5972], ["N", 0.4066, 0.6361, 0.2621], ["N", 0.2892, 0.1194, 0.3926], ["O", 0.509, 0.0833, 0.7877], ["Hf", 0.1548, 0.0041, 0.4231], ["Hf", 0.6048, 0.2395, 0.7931], ["O", 0.368, 0.5538, 0.5975], ["Sr", 0.5183, 0.9658, 0.9726], ["Hf", 0.6856, 0.6163, 0.3857], ["Hf", 0.5312, 0.6655, 0.614], ["N", 0.0446, 0.085, 0.5294], ["O", 0.131, 0.0601, 0.2442], ["Hf", 0.6689, 0.1552, 0.4735], ["Hf", 0.1228, 0.7381, 0.4171], ["O", 0.1219, 0.8405, 0.8007], ["Hf", 0.9555, 0.0291, 0.2164], ["O", 0.217, 0.2947, 0.7977], ["O", 0.0049, 0.9025, 0.3646], ["Hf", 0.3917, 0.9836, 0.6995], ["Sr", 0.1916, 0.3023, 0.2508], ["O", 0.7386, 0.3422, 0.7191], ["N", 0.8997, 0.8823, 0.6288], ["O", 0.6512, 0.1238, 0.1036], ["Hf", 0.7628, 0.2199, 0.013], ["Hf", 0.039, 0.1136, 0.9505], ["O", 0.225, 0.7272, 0.0428], ["N", 0.7465, 0.1415, 0.8492], ["Hf", 0.2765, 0.2368, 0.9656], ["O", 0.4723, 0.0575, 0.548], ["O", 0.5793, 0.7458, 0.4486], ["Hf", 0.3278, 0.7789, 0.1866], ["Hf", 0.7718, 0.5164, 0.1281], ["Sr", 0.6589, 0.9481, 0.2214], ["Hf", 0.8588, 0.9388, 0.4653], ["Hf", 0.3857, 0.5324, 0.4076], ["Hf", 0.6836, 0.4194, 0.5696], ["O", 0.0239, 0.6702, 0.5512], ["O", 0.8566, 0.6599, 0.786], ["N", 0.5586, 0.5212, 0.4821], ["O", 0.2229, 0.6011, 0.4309], ["Hf", 0.5037, 0.9016, 0.4624], ["O", 0.3577, 0.1788, 0.1248], ["N", 0.7892, 0.5549, 0.5299], ["Hf", 0.8792, 0.7331, 0.2408], ["N", 0.1243, 0.2498, 0.0371], ["N", 0.85, 0.09, 0.3505], ["O", 0.8771, 0.6501, 0.0857], ["O", 0.6835, 0.7493, 0.6666], ["Hf", 0.9319, 0.2109, 0.4625], ["O", 0.0251, 0.3064, 0.364], ["O", 0.2814, 0.298, 0.5813], ["O", 0.2353, 0.8518, 0.3199], ["O", 0.2227, 0.0747, 0.9159], ["Sr", 0.9906, 0.7244, 0.9344], ["O", 0.3746, 0.3661, 0.3604], ["O", 0.6622, 0.8352, 0.8966], ["Sr", 0.9789, 0.4976, 0.4228], ["O", 0.4898, 0.8092, 0.116], ["O", 0.0557, 0.9465, 0.0101], ["O", 0.2382, 0.0528, 0.6635], ["O", 0.0338, 0.6748, 0.2876], ["O", 0.0768, 0.5304, 0.9267], ["N", 0.4314, 0.8265, 0.6126]]}, "structure_after_r2scan": {"lattice_angstrom": [[11.503, -0.135, -0.101], [-0.135, 11.485, 0.097], [-0.101, 0.097, 11.521]], "sites_fractional": [["O", 0.1534, 0.4678, 0.1209], ["Hf", 0.4036, 0.2297, 0.4689], ["Hf", 0.0161, 0.3975, 0.0122], ["Sr", 0.7163, 0.9545, 0.7282], ["Hf", 0.0559, 0.9495, 0.6761], ["O", 0.7607, 0.3004, 0.457], ["N", 0.5583, 0.5796, 0.7739], ["Hf", 0.8712, 0.2207, 0.7429], ["O", 0.6156, 0.4948, 0.2188], ["O", 0.2845, 0.545, 0.8216], ["Hf", 0.1381, 0.2048, 0.6578], ["O", 0.8152, 0.7686, 0.4185], ["O", 0.6568, 0.5782, 0.9971], ["Hf", 0.6931, 0.6789, 0.8426], ["O", 0.8607, 0.8882, 0.1704], ["O", 0.4434, 0.9356, 0.2979], ["O", 0.988, 0.2956, 0.615], ["O", 0.8258, 0.5555, 0.2949], ["O", 0.3552, 0.3956, 0.9926], ["Hf", 0.3174, 0.0509, 0.2324], ["N", 0.6148, 0.3246, 0.9523], ["O", 0.5624, 0.2608, 0.5831], ["Hf", 0.3221, 0.4227, 0.7097], ["O", 0.9089, 0.1164, 0.0707], ["O", 0.6708, 0.9665, 0.455], ["N", 0.0168, 0.1007, 0.7676], ["O", 0.9395, 0.281, 0.8925], ["Sr", 0.2455, 0.7122, 0.6917], ["O", 0.3144, 0.9432, 0.0949], ["O", 0.6896, 0.7192, 0.2268], ["O", 0.1628, 0.8697, 0.5468], ["Hf", 0.2191, 0.9028, 0.9495], ["Hf", 0.5127, 0.4732, 0.9151], ["Hf", 0.8627, 0.6951, 0.6185], ["N", 0.8547, 0.3706, 0.0887], ["O", 0.4598, 0.3578, 0.7783], ["O", 0.4304, 0.5955, 0.0145], ["O", 0.5396, 0.1882, 0.3572], ["Hf", 0.5432, 0.646, 0.1406], ["O", 0.3576, 0.8925, 0.8427], ["Hf", 0.2477, 0.5514, 0.9995], ["Sr", 0.5325, 0.2954, 0.176], ["O", 0.7992, 0.1174, 0.5939], ["N", 0.4122, 0.6397, 0.2635], ["N", 0.2931, 0.1152, 0.3979], ["O", 0.5046, 0.0867, 0.7884], ["Hf", 0.1533, 0.0027, 0.4252], ["Hf", 0.6024, 0.2428, 0.793], ["O", 0.3688, 0.5587, 0.5974], ["Sr", 0.5256, 0.9668, 0.97], ["Hf", 0.6839, 0.6188, 0.3883], ["Hf", 0.5297, 0.6633, 0.6162], ["N", 0.0427, 0.0837, 0.5269], ["O", 0.1339, 0.0603, 0.2428], ["Hf", 0.6551, 0.1484, 0.4816], ["Hf", 0.1257, 0.7357, 0.4207], ["O", 0.1211, 0.8413, 0.803], ["Hf", 0.9571, 0.0247, 0.2125], ["O", 0.2144, 0.2967, 0.7943], ["O", 0.0044, 0.8992, 0.3634], ["Hf", 0.3924, 0.9858, 0.697], ["Sr", 0.1869, 0.3038, 0.2483], ["O", 0.7382, 0.343, 0.7158], ["N", 0.8999, 0.88, 0.6288], ["O", 0.6529, 0.1208, 0.1027], ["Hf", 0.7644, 0.219, 0.0109], ["Hf", 0.0392, 0.1128, 0.9483], ["O", 0.2314, 0.731, 0.0446], ["N", 0.743, 0.1424, 0.8464], ["Hf", 0.2756, 0.2404, 0.9657], ["O", 0.4882, 0.0559, 0.5495], ["O", 0.5764, 0.7459, 0.4493], ["Hf", 0.3366, 0.7863, 0.1926], ["Hf", 0.7722, 0.5114, 0.1302], ["Sr", 0.6617, 0.9436, 0.2229], ["Hf", 0.8589, 0.9362, 0.4639], ["Hf", 0.3849, 0.5339, 0.4066], ["Hf", 0.6846, 0.4142, 0.5631], ["O", 0.0269, 0.6684, 0.5579], ["O", 0.859, 0.6574, 0.7907], ["N", 0.5573, 0.5197, 0.4832], ["O", 0.2229, 0.5988, 0.43], ["Hf", 0.5018, 0.8984, 0.4622], ["O", 0.3527, 0.1843, 0.128], ["N", 0.7894, 0.5541, 0.531], ["Hf", 0.8793, 0.7304, 0.2431], ["N", 0.1234, 0.2534, 0.0327], ["N", 0.8532, 0.083, 0.3425], ["O", 0.8796, 0.646, 0.0902], ["O", 0.687, 0.7448, 0.6671], ["Hf", 0.9249, 0.2072, 0.4561], ["O", 0.0214, 0.3062, 0.3622], ["O", 0.2791, 0.3032, 0.5784], ["O", 0.2338, 0.8498, 0.3206], ["O", 0.2221, 0.0779, 0.9168], ["Sr", 0.9917, 0.7267, 0.9403], ["O", 0.3704, 0.3684, 0.3582], ["O", 0.6658, 0.8348, 0.8947], ["Sr", 0.9773, 0.4945, 0.4294], ["O", 0.4971, 0.812, 0.1162], ["O", 0.0573, 0.9449, 0.0087], ["O", 0.2396, 0.0578, 0.6636], ["O", 0.0306, 0.6698, 0.2969], ["O", 0.079, 0.5366, 0.9238], ["N", 0.4333, 0.8264, 0.6144]]}, "run_times": ["r²SCAN and HSE06 on the channel's crystal in our DFT code (8 atoms): 8 s on 16 vCPUs (Intel Xeon).", "melt, quench and vibrations of the glass with PET-MAD, 6 runs (105 atoms): 1,721 to 2,619 s each on 4 vCPUs (AMD EPYC).", "r²SCAN relaxation of the glass in our DFT code, 6 runs (105 atoms): 203 to 1,195 s each on 16 vCPUs (AMD EPYC, Intel Xeon).", "levels of the glass in our DFT code, once with HSE06 and twice with dielectric-dependent PBE0, 6 runs (105 atoms): 638 to 1,924 s each on 16 vCPUs (AMD EPYC, Intel Xeon).", "melt and quench of the insulator on the channel with PET-MAD, 10 runs (274 atoms): 914 to 1,472 s each on 16 vCPUs (AMD EPYC, Intel Xeon).", "r²SCAN relaxation of the stack in our DFT code, 10 runs (370 atoms): 238 to 1,042 s each on 16 vCPUs (AMD EPYC, Intel Xeon)."]}